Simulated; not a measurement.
{"formula": "RhGe13Si17P", "space_group": "P1", "property": "plasma frequency and Fermi velocity", "method": {"name": "r²SCAN", "program": "The DFT code and BoltzTraP2 26.3.1", "known_error": "In our tests on 28 metals, its plasma frequencies missed the measured ones by 13% in the median and were mostly too high, most of all in the magnets Fe and FeSn, at 1.7 and 2.6 times the measured."}, "notes": ["BoltzTraP2 interpolated the bands from 452 irreducible k-points. The sums over the Fermi surface are at 300 K, without spin–orbit coupling. The plasma frequency is Drude's, unscreened. All electrons are taken to have one mean free path λ, which isn't calculated. Correlations that make electrons heavier are left out."], "caution": "Some of these results are doubtful; see the notes after them.", "values": {"plasma_frequency_eV": 0.35, "rms_fermi_velocity_1e5_m_per_s": 2.25, "resistivity_times_mean_free_path_1e-16_ohm_m2": null, "lowest_plasma_frequency_eV": 0.17, "highest_plasma_frequency_eV": 0.47, "resistivity_times_mean_free_path_along_best_axis_1e-16_ohm_m2": 610, "resistivity_times_mean_free_path_along_worst_axis_1e-16_ohm_m2": null}, "structure": {"cell": {"a": 6.791, "b": 10.235, "c": 10.226, "alpha": 81.72, "beta": 72.14, "gamma": 84.31}, "sites": [["Rh", "1a", -0.0054, -0.0044, -0.0104], ["Ge", "1a", 0.0297, 0.5117, 0.4957], ["Ge", "1a", 0.0244, 0.3807, 0.8818], ["Ge", "1a", 0.0391, 0.1243, 0.64], ["Ge", "1a", 0.141, 0.0864, 0.397], ["Ge", "1a", 0.1362, 0.1883, 0.0225], ["Ge", "1a", 0.1625, 0.3376, 0.6419], ["Ge", "1a", 0.5265, 0.6959, 0.4398], ["Ge", "1a", 0.5174, 0.0704, 0.321], ["Ge", "1a", 0.5156, 0.1918, 0.9488], ["Ge", "1a", 0.532, 0.5731, 0.8168], ["Ge", "1a", 0.6605, 0.1443, 0.7093], ["Ge", "1a", 0.6535, 0.2804, 0.3311], ["Ge", "1a", 0.6577, 0.6545, 0.1977], ["Si", "1a", 0.0335, 0.8827, 0.3623], ["Si", "1a", 0.0249, 0.2607, 0.2506], ["Si", "1a", 0.0387, 0.7595, 0.7501], ["Si", "1a", 0.0341, 0.6412, 0.1187], ["Si", "1a", 0.1535, 0.7181, 0.5131], ["Si", "1a", 0.1551, 0.8512, 0.122], ["Si", "1a", 0.157, 0.5871, 0.8913], ["Si", "1a", 0.1556, 0.4657, 0.258], ["Si", "1a", 0.1916, 0.9517, 0.7743], ["Si", "1a", 0.5237, 0.831, 0.061], ["Si", "1a", 0.5229, 0.4502, 0.1869], ["Si", "1a", 0.5345, 0.3219, 0.5692], ["Si", "1a", 0.55, 0.9396, 0.6796], ["Si", "1a", 0.6571, 0.5238, 0.5811], ["Si", "1a", 0.6512, 0.3972, 0.9599], ["Si", "1a", 0.6707, 0.7793, 0.8296], ["Si", "1a", 0.6693, 0.8963, 0.4488], ["P", "1a", 0.643, 0.0242, 0.0916]], "relaxed_in": "r²SCAN", "starting_structure": "a calculated one from the Open Quantum Materials Database"}, "ground_state": {"method": "r²SCAN", "program": "dft", "energy_above_hull_meV_per_atom": 76, "magnetic_order": "none"}, "notes_on_the_results": {"notes": ["The plasma frequency is 0.47 eV at 27° from [10−1], 0.35 at 10° from [111] and 0.17 at 10° from [01−1], with a root mean square of 0.35. On their own k-mesh, these sums have 0.020 states per eV and atom at the Fermi level.", "The resistivity times λ is 610 × 10⁻¹⁶ Ω m² at 24° from [10−1], 925 at 18° from [111] and 3500 at 9° from [01−1], with a harmonic mean of 1000. A product of over 999 isn't given as a value, since it is only rough, and the k-mesh's noise can make it far too low.", "A plasma frequency under 0.2 eV may be mostly the k-mesh's noise.", "In this method it has few carriers, whose number rests on a slight overlap of the bands, so these figures are only rough.", "The remaining notes are on the crystal's structure and ground state.", "The ground state's bands, in r²SCAN, touch or overlap only slightly, and that functional can close a real gap."]}, "run_times": {"this_property": ["r²SCAN single point with band energies, 5 runs (32 atoms, 72 k-points): from 48 s (bands at 58 k-points) to 6.6 min (bands at 320 k-points) on 16 vCPUs, summing to 20 min.", "BoltzTraP2, band interpolation and Boltzmann transport, 3 runs (32 atoms, 3 bands): from 2 s (58 irreducible k-points) to 3 s (452 irreducible k-points) on 4 vCPUs (AMD EPYC), summing to 8 s.", "Together these used 5.3 vCPU-hours."]}}